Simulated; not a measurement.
{"formula": "Ni6SiS2", "space_group": "I4mm", "property": "orbital make-up of the electronic states", "method": {"name": "r²SCAN, with Löwdin's projections of the states", "program": "our DFT code", "known_error": "In our tests on 61 crystals, our DFT code and VASP agreed within 0.05 eV on a centre and 1 point on a share nine times in ten, but another choice of orbitals often changes a share by 10 to 60% of itself, and typically moves a centre by 0.1 eV, or by 0.3 for an early metal's d and 0.7 for a metal's p."}, "notes": ["Our DFT code projects the states on free atoms' orbitals, made orthogonal by Löwdin's method, and our own script averages over energy, so counts and shares are approximate.", "A shell's centre is the mean energy of the middle 80% of its filled states, over all its element's atoms, and its marks are the means around their 10% and 90% points. Its count includes its share of the bonds, so a formally empty shell has one too.", "Energies are from the Fermi level, and states are counted down to −12 eV, or −17 for Si 3p and S 3p. A shell may have gaps between its marks, so its centre is a mean and needn't be a level. Weight in a distant band can pull a mark far out, and the centre too.", "Densities of states are of both spins, and are converged to about 5%, except beside narrow peaks and in dips. Those at the Fermi level are averaged over about 0.1 eV, so beside a steep edge they take in its tail.", "The rest of the states lies in shells that aren't named, such as most elements' outer s, or in no orbital, as between the atoms. Most metals' empty p shells aren't projected on, so their neighbours' counts and shares take in part of that weight."], "caution": "The crystal's structure or ground state is in some doubt; see the notes after the results.", "values": {"filled_shells": {"Ni 3d": {"electrons_per_atom": 8.9, "centre_eV": -2.34, "lower_mark_eV": -4.7, "upper_mark_eV": -0.9}, "Si 3p": {"electrons_per_atom": 3.1, "centre_eV": -5.36, "lower_mark_eV": -7.8, "upper_mark_eV": -2.6}, "S 3p": {"electrons_per_atom": 4.6, "centre_eV": -5.69, "lower_mark_eV": -7.7, "upper_mark_eV": -1.9}}, "states_at_the_fermi_level_per_eV_per_atom": 0.48, "mean_states_per_eV_per_atom_in_ranges_from_the_fermi_level": {"−1.5 to 0 eV": 1.19, "−0.3 to 0 eV": 0.49, "0 to 0.3 eV": 0.68, "0 to 1.5 eV": 0.48}, "shares_at_the_fermi_level_percent": {"Ni 3d": 74, "S 3p": 15, "Si 3p": 5, "the rest": 5}, "states_at_the_fermi_level_per_eV_per_atom_of_its_element": {"Ni 3d": 0.53, "Si 3p": 0.22, "S 3p": 0.33}}, "structure": {"cell": {"a": 3.484, "c": 17.706}, "sites": [["Ni", "2a", 0, 0, 0], ["Ni", "2a", 0, 0, 0.292], ["Ni", "4b", 0, 0.5, 0.0973], ["Ni", "4b", 0, 0.5, 0.4022], ["Si", "2a", 0, 0, 0.4981], ["S", "2a", 0, 0, 0.1723], ["S", "2a", 0, 0, 0.8188]], "relaxed_in": "r²SCAN", "starting_structure": "a calculated one, made by putting other elements into a structure from the Materials Project or the Crystallography Open Database and relaxing it with the learned potential PET-OMat"}, "ground_state": {"method": "r²SCAN", "program": "our DFT code", "energy_above_hull_meV_per_atom": 39, "magnetic_order": "antiferromagnetic"}, "notes_on_the_results": {"notes": ["Within 1.5 eV of the Fermi level the density of states, per eV and atom and averaged over about 0.1 eV, is highest (2.26) at −1.45 eV. It stays above half of that from −2.68 to −0.78 eV, which reaches beyond those 1.5 eV. Within 1.5 eV of the Fermi level it is lowest (0.12) at the upper end of that range.", "The remaining notes are on the crystal's structure and ground state.", "Only some starts reach its moments, and DFT often gives such a metal moments that the real one lacks, so this one's may not be real."]}, "run_times": {"this_property": ["Our DFT code, r²SCAN single point with density of states (18 atoms, 500 k-points, 3,610-point k-mesh for the density of states, spin-polarised): 7.0 min on 16 vCPUs (AMD EPYC)."]}}